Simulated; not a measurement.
{"formula": "Ag2IF·H2O", "space_group": "P2_1", "property": "orbital make-up of the electronic states", "method": {"name": "r²SCAN+rVV10, with Löwdin's projections of the states", "program": "our DFT code", "known_error": "In our tests on 61 crystals, our DFT code and VASP agreed within 0.05 eV on a centre and 1 point on a share nine times in ten, but another choice of orbitals often changes a share by 10 to 60% of itself, and typically moves a centre by 0.1 eV, or by 0.3 for an early metal's d and 0.7 for a metal's p."}, "notes": ["Our DFT code projects the states on free atoms' orbitals, made orthogonal by Löwdin's method, and our own script averages over energy, so counts and shares are approximate.", "A shell's centre is the mean energy of the middle 80% of its filled states, over all its element's atoms, and its marks are the means around their 10% and 90% points. Its count includes its share of the bonds, so a formally empty shell has one too.", "What a shell has below the lowest energy that is counted, as in the 2s bands of N, O and F, is left out, so its count can be short.", "Energies are from the valence-band top, and states are counted down to −12 eV. A shell may have gaps between its marks, so its centre is a mean and needn't be a level. Weight in a distant band can pull a mark far out, and the centre too.", "The shares of the highest filled and the lowest empty state are means over any states that are degenerate with them. Those within 0.3 eV can differ, since a flatter band nearby can outweigh that state.", "These states are calculated without spin–orbit coupling, which would split I 5p.", "The remaining notes are on the crystal's structure and ground state.", "r²SCAN+rVV10 puts Cu's and Ag's filled d levels too high, so such a compound's gap is typically 1 to 2 eV too narrow, and can close."], "caution": "Some of these results are doubtful; see the notes after them.", "structure": {"cell": {"a": 4.644, "b": 7.849, "c": 6.063, "beta": 97.61}, "sites": [["Ag", "2a", 0.0061, 0, 0.2868], ["Ag", "2a", 0.1017, 0.6342, 0.3007], ["O", "2a", 0.2345, 0.9861, 0.9726], ["H", "2a", 0.2818, 0.8639, 0.9545], ["H", "2a", 0.4196, 1.0525, 0.9953], ["I", "2a", 0.3369, 0.2991, 0.4769], ["F", "2a", 0.3086, 0.6642, -0.0289]], "relaxed_in": "r²SCAN+rVV10", "starting_structure": "a calculated one from the Materials Project"}, "values": {"filled_shells": {"Ag 4d": {"electrons_per_atom": 9.9, "centre_eV": -2.65, "lower_mark_eV": -4.2, "upper_mark_eV": -1.2}, "O 2p": {"electrons_per_atom": 5.1, "centre_eV": -4.98, "lower_mark_eV": -8.5, "upper_mark_eV": -1.6}, "H 1s": {"electrons_per_atom": 0.3, "centre_eV": -7.97, "lower_mark_eV": -8.7, "upper_mark_eV": -5.3}, "I 5p": {"electrons_per_atom": 5.3, "centre_eV": -2.56, "lower_mark_eV": -4.6, "upper_mark_eV": -0.4}, "F 2p": {"electrons_per_atom": 5.7, "centre_eV": -3.68, "lower_mark_eV": -5.4, "upper_mark_eV": -1.8}}, "shares_within_0.3_eV_of_the_valence_band_top_percent": {"I 5p": 48, "Ag 4d": 41, "O 2p": 7, "F 2p": 3, "the rest": 2}, "shares_within_0.3_eV_of_the_conduction_band_bottom_percent": {"I 5p": 13, "Ag 4d": 4, "H 1s": 2, "O 2p": 1, "F 2p": 1, "the rest": 80}, "shares_of_the_highest_filled_state_percent": {"I 5p": 55, "Ag 4d": 37, "O 2p": 6, "F 2p": 1, "the rest": 1}, "shares_of_the_lowest_empty_state_percent": {"I 5p": 10, "Ag 4d": 5, "H 1s": 2, "O 2p": 1, "the rest": 83}}, "ground_state": {"method": "r²SCAN+rVV10", "program": "our DFT code", "energy_above_hull_meV_per_atom": 0, "magnetic_order": "none"}, "notes_on_the_results": {"notes": ["The rest of the states lies in shells that aren't named, such as most elements' outer s, or in no orbital, as between the atoms. At the conduction-band bottom it is so large that the named shells are a poor description. Most metals' empty p shells aren't projected on, so their neighbours' counts and shares take in part of that weight.", "The remaining notes are on the crystal's structure and ground state.", "The crystal's relaxation moved far from the starting structure.", "The crystal's strongest bonds, judged by their lengths, formed layers before its relaxation, and now form a three-dimensional network."]}, "run_times": {"this_property": ["Our DFT code, r²SCAN+rVV10 single point with density of states (14 atoms, 96 k-points, 756-point k-mesh for the density of states): 49 s on 16 vCPUs (AMD EPYC)."]}}